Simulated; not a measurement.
{"formula": "Ca2Pt3O8", "space_group": "R-3m", "property": "point defect", "of": {"defect": "Ce on Ca's site"}, "method": {"name": "r²SCAN supercell at one k-point, searched from several starting structures in PBEsol, corrected for its size, and set against HSE06's band edges", "program": "VASP 6.6.1, with our DFT code for the band edges and the permittivity, and pydefect 0.10.1 for the correction", "known_error": "Levels of a 4f shell weren't checked against measurement, but in r²SCAN Eu's lay 1.1 and 2.9 eV nearer the valence band, in two crystals, than an empirical model of spectra puts them; formation energies were 0.5 eV off for Schottky and Frenkel pairs, nearly all in halides, and a like calculation of neutral oxygen vacancies was 0.8 eV off."}, "notes": ["Charges from +2 to 0 were calculated, in a supercell of 78 atoms whose images lie 10.8 Å apart. There, at one mean-value k-point, away from Γ, VASP relaxed eleven defect structures with PBEsol, and then, with r²SCAN, the best at each charge that the defect held. A relaxation stops, often at its first step in the second functional, once it is predicted to gain under 4 meV more in the first or 8 meV in the second, and that gain is counted. One that runs out of steps may have up to 50 meV left. The size correction (after Kumagai and Oba) uses a static permittivity of 7.4 to 9.5 by axis.", "Each charge's spin was chosen at a k-point that splits degenerate levels, and in PBEsol unless another came close there, so a higher one may be the true one. Only the nearest neighbours are listed, so longer bonds may be left out.", "The remaining notes are on the crystal's structure and ground state.", "In our tests on compounds of Rh, Ir, Pd, Pt or Au with oxygen or a halogen, the gap in r²SCAN was typically 30 to 50% narrower than HSE06's, which may itself be too wide."], "caution": "Some of these results are doubtful; see the notes after them.", "structure": {"cell": {"a": 6.223, "c": 15.366}, "sites": [["Ca", "6c", 0, 0, 0.3548], ["Pt", "9d", 0.5, 0, 0.5], ["O", "6c", 0, 0, 0.1045], ["O", "18h", 0.149, 0.851, 0.2377]], "relaxed_in": "r²SCAN", "starting_structure": "a measured one from the Crystallography Open Database"}, "values": {"stable_charges": null, "transition_levels": null, "formation_energy_with_fermi_level_at_valence_band_top_eV": null, "formation_energy_with_fermi_level_in_mid_gap_eV": null}, "ground_state": {"method": "r²SCAN", "program": "our DFT code", "energy_above_hull_meV_per_atom": 0, "magnetic_order": "none"}, "notes_on_the_results": {"notes": ["The band edges are HSE06's, by our DFT code, 2.9 eV apart. Aligned by the mean electrostatic potential, HSE06's valence-band top lies 0.98 eV below r²SCAN's, and its conduction-band bottom 0.56 eV above r²SCAN's, whose gap is 1.37 eV with the supercell's settings. These values leave out spin–orbit coupling, which widens the ground state's gap by 0.06 eV. Unless it is said below, a deep level stays put while those edges move, so its depth changes by that edge's shift.", "The defect's levels aren't settled, since at a charge of 0 a run didn't finish or didn't settle.", "The study goes on without counting those runs of the defect, so none of the numbers below is settled. As the Fermi level rises through the gap, the defect's charge goes from +2 to +1, then 0. (+2/+1) lies 1.16 eV above the valence-band top and 1.75 eV below the conduction-band bottom. (+1/0) lies 2.11 eV above the valence-band top and 0.80 eV below the conduction-band bottom.", "At a charge of +2, it has 6 O at 2.24 to 2.36 Å, where Ca had 6 O at 2.29 to 2.41 Å. At a charge of +1, with one unpaired electron and 83% of the atoms' spin on one Ce, it has 6 O at 2.27 to 2.41 Å, where Ca had 6 O at 2.29 to 2.41 Å. At a charge of 0, with two unpaired electrons and 44% of the atoms' spin on one Ce, it has 6 O at 2.28 to 2.40 Å, where Ca had 6 O at 2.29 to 2.41 Å.", "Formation energy, not settled: 2.09 eV with the Fermi level in mid-gap (−0.53 eV at the valence-band top and 2.75 eV at the conduction-band bottom), with chemical potentials, counted from the elements at 0 K, of −9.56 eV for Ce and −6.04 eV for Ca, in equilibrium with solid CaPtO₃ from the Materials Project, solid CeO₂ from the Materials Project and solid CaPt₃O₆ (structure by analogy). By these energies the crystal can't form from O₂ at 1000 K and 1 bar (−1.10 eV for O), so the growth that needs the least of that gas is taken, whether or not it is the best. Where the energy is below zero, the defect would form until it had moved the Fermi level.", "At a charge of +2 the defect can capture an electron from the conduction-band bottom, which frees 1.75 eV. Its luminescence isn't settled, since its levels aren't, so these numbers are only for information. The atoms then move, by 1.3 amu^½ Å in mass-weighted distance, and give 0.25 eV to phonons, so the emission peaks at 1.50 eV. Of that relaxation, 0.12 eV is the correction for the cell's size, mostly for the ions' polarisation beyond it. The motion and its forces are only those within the cell. By the forces that set off that motion, the phonons' mean energy is 57 meV, and so the Huang–Rhys factor is 4.4. That makes the band 0.28 eV wide at half its height in the cold, and 0.31 eV at 300 K. The two states' parabolas cross 2.3 eV up, which is the classical barrier to capture without light. Any error in HSE06's gap passes into these energies.", "At a charge of +2 and 0 at least one starting structure didn't settle, or rearranged the whole cell, and is left out. Where Ce has a partly filled d or f shell, its levels are less sure, since r²SCAN misplaces such a shell. Spin–orbit coupling is left out, though it is strong in the f shell of Ce. No run was made at a negative charge, since the search stops where PBEsol shows no level of the defect's own for more electrons, so such a state isn't ruled out.", "The remaining notes are on the crystal's structure and ground state.", "Learned potentials relaxed some other structures of this formula and put them higher, and DFT didn't calculate them, so one may still be lower."]}, "run_times": {"this_property": ["Our DFT code, r²SCAN single point (13 atoms, 4×4×4 k-mesh): 6 s on 4 vCPUs (AMD EPYC).", "Our DFT code, HSE06 single point with band energies (13 atoms, 108 k-points, bands at 2 k-points): 61 s on 16 vCPUs (AMD EPYC).", "Our DFT code, r²SCAN single point with band energies (13 atoms, 5×5×5 k-mesh, bands at 4 k-points): 7 s on 4 vCPUs (AMD EPYC).", "Our DFT code, r²SCAN DFPT Γ-point phonons, permittivity and Born charges with their ground state (13 atoms, 108 k-points, further k-points of its own for the field's response): 32 s on 16 vCPUs (AMD EPYC).", "pydefect, finite-size charge corrections, 8 runs: 2 to 3 s each on 4 vCPUs (AMD EPYC), summing to 21 s.", "Its runs, timed or not, include those on the perfect crystal, and any on an element, but not those behind its hull of competing phases."]}}